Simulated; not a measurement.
{"formula": "Cu3AgAu4", "space_group": "Pmma", "property": "Bader charges", "method": {"name": "r²SCAN, with Bader's analysis of the density", "program": "our DFT code", "known_error": "In our tests on over 100 crystals, our DFT code's and VASP's mean charges of an element differed by 0.01 e in the median, and by about 0.3 e at most, in perchlorates, where our DFT code's match a calculation with all the electrons."}, "notes": ["A Bader charge is not an oxidation state: in a salt it's usually smaller, and in an alloy it also counts how the atoms share the space.", "Our own script averages the atoms' charges, and gives any maximum of the density on a bond between two like atoms of a non-metal or metalloid to those atoms.", "Electrons between the atoms, as in an electride, count as an atom's unless the density has a maximum there.", "The values leave out spin–orbit coupling."], "values": {"mean_charges_e": {"Cu": 0.36, "Ag": 0.21, "Au": -0.32}, "mean_basin_volumes_Å3": {"Cu": 11.5, "Ag": 14.6, "Au": 18.4}}, "structure": {"cell": {"a": 9.146, "b": 5.708, "c": 4.696}, "sites": [["Cu", "2a", 0, 0, 0], ["Cu", "2e", 0.25, 0, 0.3696], ["Cu", "2f", 0.25, 0.5, 0.3803], ["Ag", "2b", 0, 0.5, 0], ["Au", "4h", 0, 0.2426, 0.5], ["Au", "4k", 0.25, 0.243, 0.8793]], "relaxed_in": "r²SCAN", "starting_structure": "a calculated one from the Alexandria database"}, "ground_state": {"method": "r²SCAN", "program": "our DFT code", "energy_above_hull_meV_per_atom": 39, "magnetic_order": "none"}, "run_times": {"this_property": ["Our DFT code, r²SCAN single point with Bader charges (16 atoms, 378 k-points): 36 s on 16 vCPUs (Intel Xeon)."]}}